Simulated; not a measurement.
{"formula": "SrIrAl2", "space_group": "R-3m", "property": "plasma frequency and Fermi velocity", "method": {"name": "r²SCAN", "program": "The DFT code and BoltzTraP2 26.3.1", "known_error": "In our tests on 28 metals, its plasma frequencies missed the measured ones by 13% in the median and were mostly too high, most of all in the magnets Fe and FeSn, at 1.7 and 2.6 times the measured."}, "notes": ["BoltzTraP2 interpolated the bands from 264 irreducible k-points. The sums over the Fermi surface are at 300 K, without spin–orbit coupling. The plasma frequency is Drude's, unscreened. All electrons are taken to have one mean free path λ, which isn't calculated. Correlations that make electrons heavier are left out."], "values": {"plasma_frequency_eV": 4.63, "rms_fermi_velocity_1e5_m_per_s": 7.65, "resistivity_times_mean_free_path_1e-16_ohm_m2": 19.5, "lowest_plasma_frequency_eV": 1.06, "highest_plasma_frequency_eV": 5.63, "resistivity_times_mean_free_path_along_best_axis_1e-16_ohm_m2": 13.5, "resistivity_times_mean_free_path_along_worst_axis_1e-16_ohm_m2": 209}, "structure": {"cell": {"a": 4.291, "c": 16.988}, "sites": [["Sr", "3a", 0, 0, 0], ["Ir", "3b", 0, 0, 0.5], ["Al", "6c", 0, 0, 0.1943]], "relaxed_in": "r²SCAN", "starting_structure": "a calculated one from the Alexandria database"}, "ground_state": {"method": "r²SCAN", "program": "dft", "energy_above_hull_meV_per_atom": 26, "magnetic_order": "none"}, "notes_on_the_results": {"notes": ["The plasma frequency is 5.63 eV in the ab plane and 1.06 along c, with a root mean square of 4.63. On their own k-mesh, these sums have 0.32 states per eV and atom at the Fermi level.", "The resistivity times λ is 13.5 × 10⁻¹⁶ Ω m² in the ab plane and 209 along c, with a harmonic mean of 19.5.", "The remaining notes are on the crystal's structure and ground state.", "The crystal lies 26 meV per atom above another structure of this formula, one built by analogy with a form of SrIrIn₂, in space group Cmcm."]}, "run_times": {"this_property": ["r²SCAN single point with band energies, 3 runs (4 atoms, 675 k-points): from 10 s (bands at 264 k-points) to 16 s (bands at 320 k-points) on 4 vCPUs (Intel Xeon), summing to 38 s.", "BoltzTraP2, band interpolation and Boltzmann transport, 2 runs (4 atoms, 3 bands): 10 s (98 irreducible k-points) and 10 s (264 irreducible k-points) on 4 vCPUs (AMD EPYC).", "Together these used 3.9 vCPU-minutes."]}}